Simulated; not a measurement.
{"formula": "La6WO12", "space_group": "R-3", "property": "point defect", "of": {"defect": "Nb on W's site"}, "method": {"name": "HSE06 supercell at one k-point, with the atoms held where r²SCAN left them after a search in PBEsol, and corrected for its size", "program": "VASP 6.6.1, with our DFT code for the band gap and the permittivities, and pydefect 0.10.1 for the correction", "known_error": "Only two deep acceptors' levels were checked, which were 0.06 and 0.13 eV deeper than measured; it binds localised holes less deeply than our study in r²SCAN, by up to 2 eV in the widest gaps."}, "notes": ["Charges from +1 to −1 were calculated, in a supercell of 57 atoms whose images lie 9.9 Å apart. There, at one mean-value k-point, away from Γ, VASP relaxed nine defect structures with PBEsol, and then, with r²SCAN, the best at each charge that the defect held. A relaxation stops, often at its first step in the second functional, once it is predicted to gain under 4 meV more in the first or 8 meV in the second, and that gain is counted. One that runs out of steps may have up to 50 meV left. The size correction (after Kumagai and Oba) uses a static permittivity of 20 to 29 by axis.", "Where Nb has a partly filled d or f shell, its levels are less sure, since its structures and spins come from semilocal functionals, and a hybrid too can misplace such a shell.", "This Nb has no valence electron left to give once the defect's charge is −1, so at +1 the further holes are on the host's atoms. Only the nearest neighbours are listed, so longer bonds may be left out.", "In such a compound of W, HSE06's gap may be too wide as well as too narrow, and the levels' depths err with it.", "The remaining notes are on the crystal's structure and ground state.", "In a wide-gap oxide of Ti, V, Nb, Ta, Mo or W, the gap in r²SCAN is typically 0 to 15% below the measured edge of absorption, by our tests."], "caution": "Some of these results are doubtful; see the notes after them.", "structure": {"cell": {"a": 10.305, "c": 9.935}, "sites": [["La", "18f", 0.0477, 0.7916, 0.6487], ["W", "3a", 0, 0, 0], ["O", "18f", 0.0372, 0.8095, 0.4045], ["O", "18f", 0.04, 0.8649, 0.8937]], "relaxed_in": "r²SCAN", "starting_structure": "a calculated one from the Alexandria database"}, "values": {"host_band_gap_eV": 4.57, "stable_charges": null, "transition_levels": [{"charges": "+1/-1", "above_valence_band_eV": null, "below_conduction_band_eV": null}]}, "ground_state": {"method": "r²SCAN", "program": "our DFT code", "energy_above_hull_meV_per_atom": 0, "magnetic_order": "none"}, "notes_on_the_results": {"notes": ["VASP then ran HSE06 on four of the defect's structures and on the perfect cell, with the atoms held. Those are the states that were stable in r²SCAN or might become so, with any other spin that lay lowest in PBEsol but that neither of the two could hold, and the hybrid hasn't tested any other charge. The valence-band top is the perfect cell's highest level, moved by r²SCAN's step from its k-point to the true top, and the gap of 4.6 eV is HSE06's by our DFT code. These values leave out spin–orbit coupling, which narrows the ground state's gap by 0.10 eV.", "The study in r²SCAN has these doubts. A hole traps itself beside it by 0.79 eV, and in the perfect crystal by 0.69 eV, so the defect hardly binds it, and the energy and levels at a charge of 0 aren't counted. The hybrid ran only on its structures, so a level beside a charge of 0 isn't settled here either.", "As the Fermi level rises through the gap, the defect's charge seems to go from +1 to −1. (+1/−1) isn't settled, and came out 0.90 eV above the valence-band top and 3.67 eV below the conduction-band bottom. It takes more than one electron at once (negative U), and there the charge 0 lies 0.28 eV higher.", "Counting from the valence-band top, the study from r²SCAN's energies, in the same gap, has (+1/0) at 0.68 eV; (0/−1) at 0.79 eV. That study's energy at a charge of 0 isn't plain r²SCAN's, whose self-interaction tends to spread a carrier. The trapped hole's energy is taken from its orbital, as calculated in the same structure without that carrier. Not all of that study's levels are settled.", "At a charge of −1, it has 6 O at 2.04 Å, where W had 6 O at 1.95 Å. At a charge of +1, it has 6 O at 1.89 to 2.20 Å, where W had 6 O at 1.95 Å, and lies 0.4 Å off the site, and two O have formed a bond of 1.52 Å.", "With self-interaction taken out, the study in r²SCAN traps a hole 0.79 eV from the valence-band top, at a charge of 0. Methods can differ by half an eV or more on such a carrier, even on one structure."]}, "run_times": {"this_property": ["Our DFT code, r²SCAN single point (19 atoms, 54 k-points): 10 s on 4 vCPUs (AMD EPYC).", "Our DFT code, HSE06 single point with band energies (19 atoms, 3×3×3 k-mesh, bands at 3 k-points): 98 s on 16 vCPUs (AMD EPYC).", "Our DFT code, r²SCAN single point with band energies (19 atoms, 81 k-points, bands at 4 k-points): 17 s on 4 vCPUs (AMD EPYC).", "Our DFT code, r²SCAN DFPT Γ-point phonons, permittivity and Born charges with their ground state (19 atoms, 54 k-points, further k-points of its own for the field's response): 55 s on 16 vCPUs (AMD EPYC).", "pydefect, finite-size charge corrections, 14 runs: 2 to 3 s each on 4 vCPUs, summing to 35 s.", "Its runs, timed or not, include those on the perfect crystal, and the semilocal search for the defect's structures."]}}